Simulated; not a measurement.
{"formula": "Ag2SnSb", "space_group": "C2/m", "property": "electric field gradients and quadrupole couplings", "method": {"name": "r²SCAN", "program": "dft", "known_error": "In our tests on 74 crystals, 83 quadrupole couplings of various elements lay typically 10% from the measured ones, and within 25% four times in five, though small ones can be far off."}, "notes": ["The gradients are for atoms at rest. Vzz is the tensor's principal value of largest size. A coupling is the size of eQVzz/h, for the isotope's tabulated quadrupole moment Q (Stone, IAEA, INDC(NDS)-0833, 2021). A site's number counts its element's sites in the structure's order.", "Spin–orbit coupling is left out, which can move the gradients at and beside Sn and Sb. In our tests it moved some heavy elements' by next to nothing, and Bi's in Bi₂Se₃ by over half."], "caution": "Some of these results are doubtful; see the notes after them.", "structure": {"cell": {"a": 17.719, "b": 3.52, "c": 5.922, "beta": 98.48}, "sites": [["Ag", "4i", 0.0102, 0, 0.2534], ["Ag", "4i", 0.2549, 0, 0.6925], ["Sn", "4i", 0.3861, 0, 0.4419], ["Sb", "4i", 0.1397, 0, 0.0094]], "relaxed_in": "r²SCAN", "starting_structure": "a calculated one from the Alexandria database"}, "values": {"sites": {"Ag1": {"Vzz_1e21_V_per_m2": 6.93, "asymmetry": 0.07}, "Ag2": {"Vzz_1e21_V_per_m2": 2.47, "asymmetry": 0.41}, "Sn": {"Vzz_1e21_V_per_m2": -8.73, "asymmetry": 0.49}, "Sb": {"Vzz_1e21_V_per_m2": -17.4, "asymmetry": 0.51, "Vzz_axis": "along a", "isotope": "121Sb", "quadrupole_coupling_size_MHz": 228, "highest_NQR_line_MHz": 65.3}}}, "ground_state": {"method": "r²SCAN", "program": "dft", "energy_above_hull_meV_per_atom": 155, "magnetic_order": "none"}, "notes_on_the_results": {"notes": ["By Löwdin's projections, Sb's p orbital along the axis of Vzz holds 1.37 electrons, and the two across it 1.08 each on average. These counts move charge from anions to cations, so they compare only between sites with like neighbours, and to about 0.03 electron. In our tests such counts followed large changes of a gradient, but not always those of about 10%.", "At Ag1, Ag2 and Sn, a coarser mesh of k-points may change the gradient by up to a quarter, or by 0.04 × 10²¹ V/m² where it is small.", "The remaining notes are on the crystal's structure and ground state.", "The crystal's relaxation began in space group P-1 with 8 atoms in the primitive cell, and ended within 0.03 Å of the higher symmetry of space group C2/m."]}, "run_times": {"this_property": ["r²SCAN single point with electric field gradients, 2 runs (8 atoms): 33 s (1,080 k-points) and 77 s (2,208 k-points) on 16 vCPUs (Intel Xeon).", "r²SCAN single point (8 atoms, 490 k-points): 65 s on 16 vCPUs (Intel Xeon).", "Together these used 47 vCPU-minutes."]}}